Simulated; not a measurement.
{"formula": "Ba2Ca2BiSbSe", "space_group": "I4mm", "property": "dielectric response", "method": {"name": "r²SCAN perturbation theory for the field, and r²SCAN+rVV10 finite displacements for the vibrations, at 0 K", "program": "dft", "known_error": "In our tests against measurements, in r²SCAN, electronic permittivities of main-group and closed-shell compounds were typically 4% too high (65 crystals), and static ones from 20 to 40 were 16% off (20, mostly measured at room temperature)."}, "notes": ["In our tests on crystals that have gaps under 1.5 eV and no Pb or Bi, the electronic permittivity was up to 40% off.", "The indices and the reflectance, at normal incidence, hold well below the gap and above the vibrations, and the polarisability is by Clausius and Mossotti's relation. A single permittivity is a mean over directions, and the single index and the reflectance follow from the mean electronic permittivity. The principal indices are listed lowest first, and the birefringence is their spread.", "Tensors have x along a and y in the plane of a and b, and a Born tensor is that of the atom at its site's listed position, with a row for each direction of the field. An element's sites are numbered in the structure's order.", "The listed frequencies are harmonic, at Γ and transverse, with each degenerate set given once. Stability away from Γ wasn't calculated.", "The static permittivity is for a cell that keeps its shape, so it leaves out any part from a piezoelectric strain.", "The remaining notes are on the crystal's structure and ground state.", "The ground state's two gaps alone don't show whether spin–orbit coupling has inverted the bands.", "Without spin–orbit coupling, the gap in r²SCAN+rVV10 of a compound of Pb, Bi or Po can be far wider than the real one, as it is in PbTe and Bi₂Te₃.", "With spin–orbit coupling a gap in r²SCAN+rVV10 is usually too narrow, unless the bands are inverted, so it needn't be nearer the real one than the gap without."], "caution": "Some of these results are doubtful; see the notes after them.", "values": {"static_permittivity": 35.0, "electronic_permittivity": 9.2, "ionic_permittivity": 25.8, "refractive_index": 3.03, "principal_refractive_indices": [2.896, 3.099, 3.099], "birefringence": 0.204, "reflectance_below_the_gap": 0.254, "electronic_polarisability_Å3_per_formula_unit": 45.5, "static_permittivity_tensor": [[43.5, 0, 0], [0, 43.5, 0], [0, 0, 17.9]], "electronic_permittivity_tensor": [[9.61, 0, 0], [0, 9.61, 0], [0, 0, 8.39]], "born_charges_e": [{"site": "Ba1", "mean": 2.65, "tensor": [[2.59, 0, 0], [0, 2.59, 0], [0, 0, 2.75]]}, {"site": "Ba2", "mean": 2.6, "tensor": [[2.66, 0, 0], [0, 2.66, 0], [0, 0, 2.48]]}, {"site": "Ca", "mean": 2.35, "tensor": [[2.9, 0, 0], [0, 2.2, 0], [0, 0, 1.94]]}, {"site": "Bi", "mean": -3.4, "tensor": [[-3.56, 0, 0], [0, -3.56, 0], [0, 0, -3.07]]}, {"site": "Sb", "mean": -3.58, "tensor": [[-3.65, 0, 0], [0, -3.65, 0], [0, 0, -3.43]]}, {"site": "Se", "mean": -2.97, "tensor": [[-3.15, 0, 0], [0, -3.15, 0], [0, 0, -2.61]]}], "infrared_active_frequencies_cm-1": [37, 49, 57, 71, 79, 97, 99, 103, 121, 145, 343], "permittivity_that_each_adds": [13.6, 0.07, 0.07, 7.88, 0.96, 1.07, 0.75, 0.06, 1.1, 0.0, 0.21], "other_optical_frequencies_cm-1": [75], "highest_polar_longitudinal_frequency_cm-1": 349}, "structure": {"cell": {"a": 5.356, "c": 18.148}, "sites": [["Ba", "2a", 0, 0, 0], ["Ba", "2a", 0, 0, 0.3531], ["Ca", "4b", 0, 0.5, 0.1739], ["Bi", "2a", 0, 0, 0.8029], ["Sb", "2a", 0, 0, 0.5504], ["Se", "2a", 0, 0, 0.1766]], "relaxed_in": "r²SCAN+rVV10", "starting_structure": "a calculated one from the Open Quantum Materials Database"}, "ground_state": {"method": "r²SCAN+rVV10", "program": "dft", "energy_above_hull_meV_per_atom": 55, "magnetic_order": "none"}, "notes_on_the_results": {"notes": ["The least direct gap is only 0.80 eV in r²SCAN+rVV10, whose gaps are usually too narrow, and spin–orbit coupling is left out, so the electronic permittivity and the figures that follow from it may be far off.", "Of the 25.8 that the ions add to the mean permittivity, 13.6 comes from the vibration at 37 cm⁻¹ (kinetic energy 64% Ba and 21% Bi) and 7.88 from that at 71 cm⁻¹ (69% Ca and 23% Sb). The polar vibrations' mean frequency, weighted by what each adds and taken over inverse squares, is 46 cm⁻¹.", "The lowest optical vibration's kinetic energy is 64% Ba and 21% Bi, and the highest one's 72% Ca and 28% Se.", "Spin–orbit coupling may invert the bands, and these values, which leave it out, could then be far off."]}, "run_times": {"this_property": ["r²SCAN+rVV10 finite-difference Γ-point phonons with their ground state, 2 runs (7 atoms): 65 s (100 k-points) and 3.7 min (392 k-points) on 16 vCPUs (Intel Xeon).", "r²SCAN DFPT permittivity and Born charges with their ground state (7 atoms, 100 k-points, 8×8×8 k-mesh for the density and further k-points of its own for the field's response): 59 s on 16 vCPUs (Intel Xeon).", "Together these used 92 vCPU-minutes."]}}